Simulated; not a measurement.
{"formula": "Sr2Pb", "space_group": "Pnma", "property": "electronic permittivity and Born charges", "method": {"name": "HSE06 perturbation theory, with the ions held, on the structure from r²SCAN", "program": "dft", "known_error": "In our tests of HSE06 on 19 crystals without moments, the electronic permittivity was typically 2% from the measured one, and at worst 35% too low."}, "notes": ["The structure's stability wasn't tested in HSE06.", "The remaining notes are on the crystal's structure and ground state.", "The ground state's two gaps alone don't show whether spin–orbit coupling has inverted the bands.", "Without spin–orbit coupling, the gap in r²SCAN of a compound of Pb, Bi or Po can be far wider than the real one, as it is in PbTe and Bi₂Te₃.", "With spin–orbit coupling a gap in r²SCAN is usually too narrow, unless the bands are inverted, so it needn't be nearer the real one than the gap without."], "caution": "Some of these results are doubtful; see the notes after them.", "structure": {"cell": {"a": 8.518, "b": 5.429, "c": 10.152}, "sites": [["Sr", "4c", 0.0198, 0.25, 0.1797], ["Sr", "4c", 0.1548, 0.25, 0.575], ["Pb", "4c", 0.2517, 0.25, 0.895]], "relaxed_in": "r²SCAN", "starting_structure": "a measured one from the Crystallography Open Database"}, "values": {"electronic_permittivity": null, "refractive_index": null, "principal_refractive_indices": null, "birefringence": null, "reflectance_below_the_gap": null, "electronic_polarisability_Å3_per_formula_unit": null, "electronic_permittivity_tensor": null, "born_charges_e": null}, "ground_state": {"method": "r²SCAN", "program": "dft", "energy_above_hull_meV_per_atom": 0, "magnetic_order": "none"}, "notes_on_the_results": {"notes": ["The numbers that follow are only as calculated, and are too unsure to count as results. The response to a field didn't converge with the k-points of our usual mesh, and no finer one was run. In HSE06 the least direct gap is under our limit of 0.3 eV, below which the response to a field may not be converged.", "Electronic permittivity ε∞, with the ions held: 18.60 along a, 13.00 along b and 13.80 along c, with a mean of 15.13. Well below the gap and above the vibrations, the mean gives a refractive index of 3.890, and the birefringence is 0.707.", "Born charges in e, as means over directions: Sr1 +2.13 (principal values +1.72, +2.21 and +2.45), Sr2 +1.34 (principal values +1.21, +1.22 and +1.57), Pb −3.46 (principal values −3.67, −3.61 and −3.10).", "Where the gap without exact exchange is narrow or closed, as it is here, HSE06's electronic permittivity can be far off.", "Spin–orbit coupling may invert the bands, and these values, which leave it out, could then be far off."]}, "run_times": {"this_property": ["HSE06 single point (12 atoms, 24 k-points): 25 s on 16 vCPUs (AMD EPYC).", "HSE06 DFPT permittivity and Born charges with their ground state (12 atoms, 24 k-points): 26 min on 32 vCPUs (AMD EPYC).", "Together these used 14 vCPU-hours."]}}